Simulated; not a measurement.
{"formula": "YAu6Zn6", "space_group": "Immm", "property": "electric field gradients and quadrupole couplings", "method": {"name": "r²SCAN", "program": "dft", "known_error": "These runs use's own PAW data, which differ from the ground state's."}, "notes": ["The gradients are for atoms at rest. Vzz is the tensor's principal value of largest size. A coupling is the size of eQVzz/h, for the isotope's tabulated quadrupole moment Q (Stone, IAEA, INDC(NDS)-0833, 2021). A site's number counts its element's sites in the structure's order.", "Spin–orbit coupling is left out, which can move the gradients at and beside Au. In our tests it moved some heavy elements' by next to nothing, and Bi's in Bi₂Se₃ by over half."], "caution": "Some of these results are doubtful; see the notes after them.", "structure": {"cell": {"a": 5.191, "b": 8.957, "c": 9.314}, "sites": [["Y", "2a", 0, 0, 0], ["Au", "4g", 0, 0.3345, 0], ["Au", "4i", 0, 0, 0.3399], ["Au", "4j", 0.5, 0, 0.1755], ["Zn", "4h", 0, 0.2584, 0.5], ["Zn", "8k", 0.25, 0.25, 0.25]], "relaxed_in": "r²SCAN", "starting_structure": "a calculated one from the Open Quantum Materials Database"}, "values": {"sites": {"Y": {"Vzz_1e21_V_per_m2": -1.42, "asymmetry": 0.4}, "Au1": {"Vzz_1e21_V_per_m2": 8.19, "asymmetry": 0.07, "Vzz_axis": "along b (along its bonds to Au and Y)", "isotope": "197Au", "quadrupole_coupling_size_MHz": 108, "highest_NQR_line_MHz": 54.2}, "Au2": {"Vzz_1e21_V_per_m2": 7.69, "asymmetry": 0.29, "Vzz_axis": "along a", "isotope": "197Au", "quadrupole_coupling_size_MHz": 102, "highest_NQR_line_MHz": 51.6}, "Au3": {"Vzz_1e21_V_per_m2": -13.7, "asymmetry": 0.5, "Vzz_axis": "along b", "isotope": "197Au", "quadrupole_coupling_size_MHz": 181, "highest_NQR_line_MHz": 94.4}, "Zn1": {"Vzz_1e21_V_per_m2": 1.75, "asymmetry": 0.82, "isotope": "67Zn", "quadrupole_coupling_size_MHz": 5.15, "highest_NQR_line_MHz": 1.41}, "Zn2": {"Vzz_1e21_V_per_m2": 2.27, "asymmetry": 0.84, "isotope": "67Zn", "quadrupole_coupling_size_MHz": 6.71, "highest_NQR_line_MHz": 1.82}}}, "ground_state": {"method": "r²SCAN", "program": "dft", "energy_above_hull_meV_per_atom": 9, "magnetic_order": "none"}, "notes_on_the_results": {"notes": ["At Au1, a coarser mesh of k-points changes the gradient by 5%.", "At Au2, a coarser mesh of k-points changes the gradient by 12%.", "At Au3, a coarser mesh of k-points changes the gradient by 8%.", "By Löwdin's projections in the DFT code, Au1's d orbitals hold 9.76 electrons, and dxy + dx²−y² − (dxz + dyz)/2 − dz² is +0.02, with z along the axis of Vzz; Au2's d orbitals hold 9.76 electrons, and dxy + dx²−y² − (dxz + dyz)/2 − dz² is −0.03, with z along the axis of Vzz; Au3's d orbitals hold 9.73 electrons, and dxy + dx²−y² − (dxz + dyz)/2 − dz² is +0.02, with z along the axis of Vzz. These counts move charge from anions to cations, so they compare only between sites with like neighbours, and to about 0.03 electron. A positive imbalance makes Vzz more positive, but uneven p orbitals, which aren't counted, often outweigh it.", "The gradient at Au1, Au2 and Au3 is less sure than the known error says. Those of linear gold(I) were 11 to 38% too small, and those of square-planar gold(III) up to 1.9 mm/s off, most of all where the measured one is near zero.", "At Y, Zn1 and Zn2, a coarser mesh of k-points may change the gradient by up to a quarter, or by 0.04 × 10²¹ V/m² where it is small.", "Where the asymmetry is near 1, Vzz's sign and axis say little.", "The remaining notes are on the crystal's structure and ground state.", "The crystal lies 9 meV per atom above another structure of this formula, one from Alexandria in space group P6/mmm."]}, "run_times": {"this_property": ["r²SCAN single point with electric field gradients (13 atoms, 864 k-points): 2.8 min on 4 vCPUs (Intel Xeon).", "r²SCAN single point with electric field gradients on a coarser k-mesh as a check (13 atoms, 500 k-points): 39 s on 4 vCPUs (Intel Xeon).", "r²SCAN single point (13 atoms, 500 k-points): 11 s on 16 vCPUs (AMD EPYC).", "Together these used 17 vCPU-minutes."]}}